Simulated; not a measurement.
{"formula": "Lu2Os2Si2C", "space_group": "C2/m", "property": "Mössbauer parameters", "of": {"nucleus": "189Os"}, "method": {"name": "r²SCAN", "program": "dft", "known_error": "These runs use's own PAW data, which differ from the ground state's."}, "notes": ["The parameters are for atoms at rest. Velocities are for the γ ray of 36.2 keV. The coupling is eQVzz, for the ground level's tabulated quadrupole moment Q of +860 mb (Stone, IAEA, INDC(NDS)-0833, 2021).", "The isomer shift is against a source of ¹⁸⁹Ir, from the density at the nucleus by a straight line that is fitted to the measured shifts of 5 sites. So few sites, none of them in an alloy, make the known error itself unsure, and three of them are complex ions, which we calculated in salts of our own choice. We haven't compared this nucleus's calculated couplings with measured ones.", "Spin–orbit coupling is left out, which can move the gradients at and beside Lu and Os. In our tests it moved some heavy elements' by next to nothing, and Bi's in Bi₂Se₃ by over half."], "values": {"sites": {"Os": {"isomer_shift_mm_per_s": -0.54, "quadrupole_coupling_mm_per_s": -11.66, "Vzz_1e21_V_per_m2": -16.4, "asymmetry": 0.53, "Vzz_axis": "towards a neighbouring C"}}}, "structure": {"cell": {"a": 10.657, "b": 4.024, "c": 6.676, "beta": 127.97}, "sites": [["Lu", "4i", 0.4365, 0, 0.17], ["Os", "4i", 0.2087, 0, 0.3078], ["Si", "4i", 0.1485, 0, 0.6045], ["C", "2a", 0, 0, 0]], "relaxed_in": "r²SCAN", "starting_structure": "a calculated one, made by putting other elements into a structure from the Materials Project or the Crystallography Open Database and relaxing it with the learned potential PET-OMat"}, "ground_state": {"method": "r²SCAN", "program": "dft", "energy_above_hull_meV_per_atom": 0, "magnetic_order": "none"}, "notes_on_the_results": {"notes": ["By Löwdin's projections in the DFT code, Os's d orbitals hold 7.03 electrons, and dxy + dx²−y² − (dxz + dyz)/2 − dz² is +0.25, with z along the axis of Vzz. These counts move charge from anions to cations, so they compare only between sites with like neighbours, and to about 0.03 electron. A positive imbalance makes Vzz more positive, but uneven p orbitals, which aren't counted, often outweigh it."]}, "run_times": {"this_property": ["r²SCAN single point with electric field gradients (7 atoms, 3,600 k-points): 56 s on 16 vCPUs (Intel Xeon).", "r²SCAN single point with electric field gradients on a coarser k-mesh as a check (7 atoms, 1,792 k-points): 2.3 min on 4 vCPUs (Intel Xeon).", "r²SCAN single point (7 atoms, 768 k-points): 67 s on 4 vCPUs (Intel Xeon).", "Together these used 29 vCPU-minutes."]}}